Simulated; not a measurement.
{"material": "RuB₂ on GaN(0001)", "family": "contacts to nitride semiconductors", "design": {"semiconductor": "GaN", "face": "(0001)", "contact": "RuB2"}, "name": "RuB₂ on GaN(0001)", "semiconductor": "GaN", "semiconductor_face": "(0001)", "contact": "RuB2", "contact_structure": "relaxed from COD 1510818", "contact_space_group": "Pmmn", "spin": "none, so any magnetic order is left out", "terminating_element": null, "segregated_element": null, "method": "Periodic cells of alternating semiconductor and contact, each with two interfaces and its own orientation of the contact, which takes the strain. The learned potential PET-MAD chose each cell's endings and arrangement. Our DFT code then relaxed all but the semiconductor's middle in r²SCAN (PAW, 480 eV). A barrier joins r²SCAN's Fermi level to the bulk's HSE06 band edges through the electrostatic potential in that middle, with spin–orbit coupling in the valence edge. It is the named face's, and the interface energy is the mean of that face's and the opposite one's. The interface energy is against the bulk semiconductor and the strained contact, whose strain energy is the learned potential's, at the chemical potentials given, which are in the middle of any range that is left free, and against the pure element for any added atoms. That with no reservoir has each cell at the potentials that favour it least, of those that the two crystals allow. A relaxation has settled once its forces are under 0.12 eV/Å and the next step promises under 0.03 eV, or once they are under 0.35 eV/Å and two steps have gained under 0.03 eV.", "check_against_measurements": {"summary": "This method failed its comparison with measurements on such contacts. Against published electron barriers of 13 contacts on GaN and AlN, it was 1.16 eV off (root mean square), though studies of n-type and p-type layers differ by more than that among themselves. Within one study, the difference between two contacts was 1.00 eV off, which is worse than the 0.42 eV of predicting none. AlGaN₂, BN, most compounds and interface energies are unchecked. That comparison came before the search was made to favour stoichiometric faces, and a rerun of most of its cases was still worse than predicting none. The calculated gaps of GaN and AlN are 3.15 and 5.61 eV, against a measured 3.43 (Liu et al., MRS Proceedings) and 6.02 (Physical Review B 82, 075208, 2010). So these values are this method's, and aren't known to be a real contact's.", "properties": {}}, "notes": ["on this polar face the barrier is rough, as the potential's slope in the semiconductor's middle is followed in a straight line to the face", "every interface is clean and at 0 K; the search lets the outer 3 to 4 Å of each crystal mix, which for a reactive metal can take up most or all of the contact, as that may be only 11 Å thick", "the search is short and can miss the lowest arrangement, and the barriers have no image lowering or band bending", "the k-mesh is shifted to leave out the zone's centre, so states at a band's very edge aren't sampled; a negative barrier means that the Fermi level lies in the band, and its size is rough", "VASP supplied the band edges' small steps from the k-mesh to the true extrema, and the spin–orbit shift", "in choosing the cells, any more or less N than a stoichiometric face has was priced at whichever end of the semiconductor's range of chemical potentials favours it least", "the search could add or remove outer atoms, so the element that meets the contact needn't be the one that usually ends this face"], "caution": "Some of these results are doubtful; see the notes after them.", "electron_barrier_eV": 1.41, "hole_barrier_eV": 1.74, "hse06_band_gap_eV": 3.15, "interface_energy_J_per_m2": 2.03, "interface_energy_with_no_reservoir_J_per_m2": 2.35, "values_are": "means over the cells", "cells_without_a_result": 0, "barrier_standard_error_eV": 0.19, "barrier_standard_error_is": "from the 0.27 eV by which such a contact's cells usually scatter", "chemical_potentials_against_the_elements_eV": {"Ga": -0.65, "N": -0.65, "Ru": -0.47, "B": -0.23}, "cells": [{"contact_face": "(010)", "contact_strains_percent": [-1.3, -3.7], "area_angstrom2": 44.0, "formula": "B49Ga45N45Ru24", "electron_barrier_eV": 1.5, "hole_barrier_eV": 1.65, "interface_energy_J_per_m2": 2.08, "rough_electron_barrier_at_the_opposite_face_eV": 0.26, "k_mesh": [6, 4, 1], "largest_force_eV_per_angstrom": 0.124, "relaxation_settled": true, "thickest_mixed_layer_angstrom": 0.0, "contact_atoms": 73, "contact_atoms_over_3.6_angstrom_from_the_semiconductors": 49, "structure_from_the_learned_potential": {"lattice_angstrom": [[0.0, 5.523, 0.0], [-7.971, -2.761, 0.0], [-2.64, -2.306, 38.299]], "species": ["B", "B", "B", "B", "B", "B", "B", "B", "Ru", "Ru", "Ru", "Ru", "B", "B", "B", "B", "B", "B", "B", "B", "B", "N", "N", "N", "N", "N", "Ga", "Ga", "Ga", "Ga", "Ga", "N", "N", "N", "N", "N", "Ga", "Ga", "Ga", "Ga", "Ga", "N", "N", "N", "N", "N", "Ga", "Ga", "Ga", "Ga", "Ga", "N", "N", "N", "N", "N", "Ga", "Ga", "Ga", "Ga", "Ga", "N", "N", "N", "N", "N", "Ga", "Ga", "Ga", "Ga", "Ga", "N", "N", "N", "N", "N", "Ga", "Ga", "Ga", "Ga", "Ga", "N", "N", "N", "N", "N", "Ga", "Ga", "Ga", "Ga", "Ga", "N", "N", "N", "N", "N", "Ga", "Ga", "Ga", "Ga", "Ga", "N", "N", "N", "N", "N", "Ga", "Ga", "Ga", "Ga", "Ga", "Ru", "Ru", "Ru", "Ru", "B", "B", "B", "B", "B", "B", "B", "B", "Ru", "Ru", "Ru", "Ru", "B", "B", "B", "B", "B", "B", "B", "B", "Ru", "Ru", "Ru", "Ru", "B", "B", "B", "B", "B", "B", "B", "B", "Ru", "Ru", "Ru", "Ru", "B", "B", "B", "B", "B", "B", "B", "B", "Ru", "Ru", "Ru", "Ru"], "cartesian_positions_angstrom": [[-1.353, 2.747, -15.25], [-5.327, 2.751, -15.24], [-5.319, -0.01, -15.203], [-1.325, -0.015, -15.204], [-2.431, 4.115, -14.702], [-2.431, 1.377, -14.701], [-6.414, 1.381, -14.685], [-6.414, -1.402, -14.68], [-0.477, 4.128, -13.853], [-0.474, 1.364, -13.855], [-4.472, 1.372, -13.842], [-4.471, -1.394, -13.844], [-2.468, 4.1, -12.963], [-2.453, 1.366, -12.962], [-6.454, 1.432, -12.916], [-6.45, -1.436, -12.901], [-5.341, 2.763, -12.242], [-1.629, 2.742, -12.241], [-7.453, 2.759, -12.209], [-3.136, -0.02, -12.172], [-6.36, 0.004, -12.039], [-4.858, 2.753, -10.788], [-7.901, 2.754, -10.758], [-1.534, 2.754, -10.716], [-3.227, -0.009, -10.68], [-6.355, 0.006, -10.578], [-3.213, 1.864, -10.143], [-1.55, 4.607, -10.122], [-0.003, 1.8, -10.031], [-4.769, -0.977, -10.021], [-6.368, 1.836, -9.946], [-3.199, 1.858, -8.17], [-1.578, 4.614, -8.159], [-0.0, 1.831, -8.101], [-4.775, -0.935, -8.095], [-6.372, 1.842, -8.041], [-3.174, 0.015, -7.487], [-1.603, 2.772, -7.483], [-6.374, -0.016, -7.435], [-0.01, -0.001, -7.428], [-4.764, 2.757, -7.425], [-6.375, -0.006, -5.504], [-3.183, 0.005, -5.538], [-4.776, 2.76, -5.498], [-0.003, -0.001, -5.501], [-1.596, 2.764, -5.535], [-0.004, 1.844, -4.86], [-4.774, -0.916, -4.861], [-6.375, 1.839, -4.858], [-1.599, 4.6, -4.863], [-3.18, 1.839, -4.861], [0.0, 1.841, -2.917], [-4.783, -0.92, -2.917], [-6.377, 1.841, -2.917], [-1.594, 4.602, -2.917], [-3.188, 1.841, -2.917], [-6.377, 0.0, -2.277], [-3.188, 0.0, -2.277], [-4.783, 2.761, -2.277], [0.0, 0.0, -2.277], [-1.594, 2.761, -2.277], [-6.377, 0.0, -0.32], [-3.188, 0.0, -0.32], [-4.783, 2.761, -0.32], [0.0, 0.0, -0.32], [-1.594, 2.761, -0.32], [0.0, 1.841, 0.32], [-4.783, -0.92, 0.32], [-6.377, 1.841, 0.32], [-1.594, 4.602, 0.32], [-3.188, 1.841, 0.32], [0.0, 1.841, 2.277], [-4.783, -0.92, 2.277], [-6.377, 1.841, 2.277], [-1.594, 4.602, 2.277], [-3.188, 1.841, 2.277], [-6.377, 0.0, 2.917], [-3.188, 0.0, 2.917], [-4.783, 2.761, 2.917], [0.0, 0.0, 2.917], [-1.594, 2.761, 2.917], [-6.376, 0.001, 4.872], [-3.193, -0.001, 4.874], [-4.782, 2.762, 4.878], [-0.002, -0.002, 4.876], [-1.596, 2.763, 4.874], [0.001, 1.843, 5.495], [-4.785, -0.918, 5.51], [-6.376, 1.84, 5.506], [-1.6, 4.605, 5.507], [-3.188, 1.838, 5.504], [-6.372, 1.838, 7.468], [-4.795, -0.914, 7.476], [0.0, 1.843, 7.452], [-3.184, 1.834, 7.463], [-1.607, 4.608, 7.468], [-4.771, 2.764, 8.087], [-6.394, 0.0, 8.106], [-7.971, -2.758, 8.072], [-1.592, 2.762, 8.077], [-3.204, 0.002, 8.115], [-4.738, 2.756, 10.038], [-7.961, -2.767, 10.019], [-6.44, -0.013, 10.101], [-3.238, -0.013, 10.104], [-1.581, 2.751, 10.039], [-6.354, 1.872, 10.678], [-1.58, 4.605, 10.686], [-3.173, 1.837, 10.749], [-4.83, -0.953, 10.783], [-8.022, -0.977, 10.783], [-5.956, 0.424, 12.825], [-2.0, 3.189, 12.858], [-1.974, 0.471, 12.848], [-6.01, 3.222, 12.9], [0.04, 3.193, 13.625], [-3.963, 3.193, 13.618], [-3.946, 0.441, 13.624], [0.015, 0.44, 13.653], [-5.061, 1.808, 14.095], [-1.05, 4.572, 14.104], [-5.036, -0.934, 14.13], [-1.074, 1.827, 14.137], [-3.106, -0.952, 15.082], [-7.1, 1.81, 15.105], [-3.122, 1.818, 15.106], [-7.097, -0.944, 15.098], [-5.058, 1.817, 15.989], [-5.046, -0.943, 15.991], [-1.068, 4.576, 15.993], [-1.071, 1.821, 15.995], [0.021, 0.438, 16.53], [-3.966, 0.439, 16.527], [0.016, 3.2, 16.536], [-3.965, 3.199, 16.528], [-1.923, 0.439, 17.436], [-5.909, 0.439, 17.434], [-1.924, 3.201, 17.442], [-5.907, 3.202, 17.438], [0.016, 0.44, 18.35], [-3.97, 0.439, 18.348], [0.016, 3.202, 18.354], [-3.968, 3.201, 18.35], [-1.088, 1.819, 18.881], [-5.073, 1.821, 18.877], [-1.088, 4.584, 18.881], [-5.073, -0.94, 18.878], [-7.118, -0.942, 19.793], [-3.132, 1.82, 19.792], [-7.117, 1.822, 19.793], [-3.131, -0.942, 19.791], [-1.089, 1.813, 20.704], [-5.074, 1.819, 20.701], [-1.089, 4.591, 20.704], [-5.074, -0.942, 20.701], [0.014, 0.442, 21.245], [-3.972, 0.44, 21.227], [0.01, 3.203, 21.227], [-3.971, 3.202, 21.236], [-1.93, 0.443, 22.148], [-5.921, 0.439, 22.12], [-1.932, 3.205, 22.126], [-5.914, 3.201, 22.139]]}, "structure_relaxed_in_r2scan": {"lattice_angstrom": [[0.0, 5.523, 0.0], [-7.971, -2.761, 0.0], [-2.558, -2.331, 38.306]], "species": ["B", "B", "B", "B", "B", "B", "B", "B", "Ru", "Ru", "Ru", "Ru", "B", "B", "B", "B", "B", "B", "B", "B", "B", "N", "N", "N", "N", "N", "Ga", "Ga", "Ga", "Ga", "Ga", "N", "N", "N", "N", "N", "Ga", "Ga", "Ga", "Ga", "Ga", "N", "N", "N", "N", "N", "Ga", "Ga", "Ga", "Ga", "Ga", "N", "N", "N", "N", "N", "Ga", "Ga", "Ga", "Ga", "Ga", "N", "N", "N", "N", "N", "Ga", "Ga", "Ga", "Ga", "Ga", "N", "N", "N", "N", "N", "Ga", "Ga", "Ga", "Ga", "Ga", "N", "N", "N", "N", "N", "Ga", "Ga", "Ga", "Ga", "Ga", "N", "N", "N", "N", "N", "Ga", "Ga", "Ga", "Ga", "Ga", "N", "N", "N", "N", "N", "Ga", "Ga", "Ga", "Ga", "Ga", "Ru", "Ru", "Ru", "Ru", "B", "B", "B", "B", "B", "B", "B", "B", "Ru", "Ru", "Ru", "Ru", "B", "B", "B", "B", "B", "B", "B", "B", "Ru", "Ru", "Ru", "Ru", "B", "B", "B", "B", "B", "B", "B", "B", "Ru", "Ru", "Ru", "Ru", "B", "B", "B", "B", "B", "B", "B", "B", "Ru", "Ru", "Ru", "Ru"], "cartesian_positions_angstrom": [[-1.399, 2.752, -15.235], [-5.384, 2.757, -15.223], [-5.378, -0.006, -15.204], [-1.388, -0.01, -15.197], [-2.47, 4.113, -14.693], [-2.47, 1.389, -14.693], [-6.467, 1.386, -14.669], [-6.467, -1.397, -14.665], [-0.505, 4.138, -13.863], [-0.51, 1.366, -13.859], [-4.505, 1.368, -13.871], [-4.507, -1.38, -13.869], [-2.504, 4.082, -12.954], [-2.498, 1.395, -12.957], [-6.466, 1.416, -12.894], [-6.468, -1.412, -12.884], [-5.382, 2.766, -12.258], [-1.644, 2.742, -12.245], [-7.458, 2.762, -12.225], [-3.129, -0.024, -12.159], [-6.372, 0.008, -12.004], [-4.872, 2.755, -10.786], [-7.894, 2.753, -10.744], [-1.533, 2.75, -10.716], [-3.232, -0.012, -10.665], [-6.356, 0.004, -10.546], [-3.217, 1.87, -10.154], [-1.552, 4.61, -10.133], [0.001, 1.8, -10.027], [-4.774, -0.978, -10.014], [-6.371, 1.839, -9.94], [-3.196, 1.858, -8.166], [-1.576, 4.613, -8.155], [-0.001, 1.831, -8.087], [-4.774, -0.937, -8.079], [-6.37, 1.84, -8.028], [-3.172, 0.014, -7.494], [-1.603, 2.772, -7.487], [-6.373, -0.018, -7.435], [-0.009, -0.003, -7.432], [-4.762, 2.756, -7.426], [-6.374, -0.006, -5.496], [-3.182, 0.006, -5.534], [-4.774, 2.759, -5.492], [-0.003, -0.001, -5.496], [-1.596, 2.765, -5.53], [-0.005, 1.843, -4.863], [-4.772, -0.918, -4.864], [-6.375, 1.839, -4.86], [-1.599, 4.601, -4.865], [-3.179, 1.838, -4.863], [0.0, 1.841, -2.917], [-4.783, -0.92, -2.917], [-6.377, 1.841, -2.917], [-1.594, 4.602, -2.917], [-3.188, 1.841, -2.917], [-6.377, 0.0, -2.277], [-3.188, 0.0, -2.277], [-4.783, 2.761, -2.277], [0.0, 0.0, -2.277], [-1.594, 2.761, -2.277], [-6.377, 0.0, -0.32], [-3.188, 0.0, -0.32], [-4.783, 2.761, -0.32], [0.0, 0.0, -0.32], [-1.594, 2.761, -0.32], [0.0, 1.841, 0.32], [-4.783, -0.92, 0.32], [-6.377, 1.841, 0.32], [-1.594, 4.602, 0.32], [-3.188, 1.841, 0.32], [0.0, 1.841, 2.277], [-4.783, -0.92, 2.277], [-6.377, 1.841, 2.277], [-1.594, 4.602, 2.277], [-3.188, 1.841, 2.277], [-6.377, 0.0, 2.917], [-3.188, 0.0, 2.917], [-4.783, 2.761, 2.917], [0.0, 0.0, 2.917], [-1.594, 2.761, 2.917], [-6.379, 0.008, 4.864], [-3.195, 0.007, 4.864], [-4.786, 2.77, 4.867], [-0.003, 0.006, 4.866], [-1.597, 2.769, 4.864], [-0.002, 1.849, 5.504], [-4.788, -0.911, 5.513], [-6.379, 1.849, 5.511], [-1.602, 4.612, 5.509], [-3.191, 1.847, 5.508], [-6.378, 1.855, 7.462], [-4.798, -0.903, 7.465], [-0.002, 1.853, 7.451], [-3.188, 1.852, 7.453], [-1.61, 4.619, 7.456], [-4.775, 2.775, 8.105], [-6.393, 0.017, 8.105], [-7.981, -2.749, 8.095], [-1.595, 2.775, 8.091], [-3.205, 0.018, 8.116], [-4.747, 2.768, 10.044], [-7.989, -2.761, 10.036], [-6.423, 0.014, 10.083], [-3.243, 0.006, 10.071], [-1.57, 2.763, 10.034], [-6.368, 1.886, 10.72], [-1.615, 4.603, 10.709], [-3.169, 1.854, 10.812], [-4.827, -0.931, 10.758], [-7.997, -0.954, 10.779], [-6.013, 0.368, 12.892], [-2.03, 3.134, 12.921], [-2.0, 0.44, 12.912], [-6.029, 3.19, 12.938], [0.017, 3.182, 13.645], [-3.971, 3.153, 13.631], [-3.946, 0.43, 13.618], [0.021, 0.408, 13.661], [-5.054, 1.776, 14.129], [-1.049, 4.547, 14.133], [-5.017, -0.959, 14.142], [-1.053, 1.798, 14.164], [-3.099, -0.971, 15.115], [-7.088, 1.786, 15.132], [-3.107, 1.798, 15.14], [-7.082, -0.965, 15.139], [-5.056, 1.797, 16.008], [-5.042, -0.964, 16.011], [-1.064, 4.553, 16.009], [-1.066, 1.8, 16.019], [0.025, 0.414, 16.546], [-3.966, 0.415, 16.546], [0.022, 3.177, 16.557], [-3.958, 3.18, 16.545], [-1.919, 0.416, 17.457], [-5.907, 0.421, 17.471], [-1.923, 3.182, 17.472], [-5.906, 3.184, 17.462], [0.023, 0.419, 18.368], [-3.96, 0.419, 18.369], [0.022, 3.178, 18.373], [-3.961, 3.179, 18.368], [-1.078, 1.796, 18.907], [-5.058, 1.801, 18.904], [-1.075, 4.563, 18.907], [-5.061, -0.962, 18.904], [-7.1, -0.966, 19.812], [-3.115, 1.801, 19.812], [-7.101, 1.802, 19.808], [-3.114, -0.968, 19.807], [-1.073, 1.799, 20.731], [-5.058, 1.8, 20.725], [-1.071, 4.569, 20.731], [-5.056, -0.959, 20.724], [0.016, 0.421, 21.262], [-3.964, 0.42, 21.253], [0.019, 3.183, 21.252], [-3.961, 3.181, 21.26], [-1.911, 0.426, 22.194], [-5.914, 0.422, 22.163], [-1.929, 3.187, 22.162], [-5.91, 3.184, 22.165]]}}, {"contact_face": "(001)", "contact_strains_percent": [3.0, -3.7], "area_angstrom2": 26.4, "formula": "B24Ga24N27Ru12", "electron_barrier_eV": 1.32, "hole_barrier_eV": 1.83, "interface_energy_J_per_m2": 1.97, "rough_electron_barrier_at_the_opposite_face_eV": 0.15, "depth_of_the_deepest_atom_whose_bonding_differs_from_the_bulks_angstrom": 5.2, "k_mesh": [6, 6, 1], "largest_force_eV_per_angstrom": 0.092, "relaxation_settled": true, "thickest_mixed_layer_angstrom": 0.7, "contact_atoms": 36, "contact_atoms_over_3.6_angstrom_from_the_semiconductors": 22, "structure_from_the_learned_potential": {"lattice_angstrom": [[0.0, 5.523, 0.0], [-4.783, -2.761, 0.0], [0.87, 0.618, 35.26]], "species": ["B", "B", "B", "B", "Ru", "Ru", "Ru", "Ru", "B", "B", "B", "N", "N", "N", "Ga", "Ga", "Ga", "N", "N", "N", "Ga", "Ga", "Ga", "N", "N", "N", "Ga", "Ga", "Ga", "N", "N", "N", "Ga", "Ga", "Ga", "N", "N", "N", "Ga", "Ga", "Ga", "N", "N", "N", "Ga", "Ga", "Ga", "N", "N", "N", "Ga", "Ga", "Ga", "Ga", "N", "N", "N", "Ga", "Ga", "B", "N", "N", "N", "B", "B", "B", "B", "Ru", "Ru", "Ru", "Ru", "B", "B", "B", "B", "B", "B", "B", "B", "Ru", "Ru", "Ru", "Ru", "B", "B", "B", "B"], "cartesian_positions_angstrom": [[-0.712, 4.027, -15.303], [-1.643, 0.12, -15.301], [-3.139, 2.627, -15.3], [-4.07, -1.286, -15.297], [-1.219, 2.101, -14.478], [-3.564, 0.639, -14.476], [-1.214, 4.81, -13.37], [-3.565, 3.453, -13.358], [-2.956, -0.402, -12.207], [-1.82, 3.148, -12.207], [-0.009, -0.009, -11.936], [-3.171, -0.004, -10.791], [-1.585, 2.772, -10.79], [0.003, -0.0, -10.517], [-3.13, 1.822, -10.078], [-4.766, -0.864, -10.075], [-1.606, -0.931, -9.996], [-3.167, 1.828, -8.141], [0.001, 1.864, -8.139], [-1.608, 4.593, -8.089], [-4.77, 2.767, -7.474], [-1.592, 2.754, -7.432], [-3.193, 0.005, -7.432], [-3.19, 0.002, -5.509], [0.005, 0.002, -5.536], [-1.593, 2.759, -5.509], [0.002, 1.837, -4.855], [-1.588, -0.917, -4.86], [-3.19, 1.844, -4.854], [0.0, 1.841, -2.917], [-1.594, -0.92, -2.917], [-3.188, 1.841, -2.917], [-3.188, 0.0, -2.277], [0.0, 0.0, -2.277], [-1.594, 2.761, -2.277], [-3.188, 0.0, -0.32], [0.0, 0.0, -0.32], [-1.594, 2.761, -0.32], [0.0, 1.841, 0.32], [-1.594, -0.92, 0.32], [-3.188, 1.841, 0.32], [0.0, 1.841, 2.277], [-1.594, -0.92, 2.277], [-3.188, 1.841, 2.277], [-3.188, 0.0, 2.917], [0.0, 0.0, 2.917], [-1.594, 2.761, 2.917], [-3.241, 0.026, 4.838], [0.024, -0.014, 4.909], [-1.574, 2.753, 4.903], [-0.001, 1.817, 5.524], [-1.621, -0.907, 5.547], [-3.146, 1.841, 5.516], [-2.722, -0.343, 7.603], [-4.575, -1.109, 7.61], [-2.933, 1.672, 7.634], [-1.303, -1.116, 8.809], [-1.308, 2.419, 8.547], [-4.513, 2.561, 8.158], [-1.462, -0.89, 10.211], [-1.34, 2.094, 10.484], [-0.374, -0.21, 10.914], [-2.651, -1.348, 10.932], [-0.971, 1.046, 11.41], [-2.251, 2.821, 11.352], [-4.491, 1.794, 11.927], [-3.193, -0.498, 11.939], [-0.316, 2.636, 12.795], [-2.738, 1.334, 12.848], [-0.317, -0.094, 14.037], [-2.725, -1.442, 14.04], [-0.789, 3.465, 14.768], [0.126, 1.892, 14.768], [-3.166, 2.098, 14.815], [-2.242, 0.505, 14.826], [0.139, 4.629, 15.925], [-2.24, 3.248, 15.933], [-3.187, -0.653, 15.931], [-0.79, 0.738, 15.935], [-2.716, 1.299, 16.792], [-0.324, 2.683, 16.777], [-2.72, -1.462, 17.985], [-0.326, -0.08, 17.984], [-3.177, 2.098, 18.856], [-0.793, 3.49, 18.853], [-2.25, 0.488, 18.858], [0.136, 1.883, 18.852]]}, "structure_relaxed_in_r2scan": {"lattice_angstrom": [[0.0, 5.523, 0.0], [-4.783, -2.761, 0.0], [0.976, 0.619, 35.25]], "species": ["B", "B", "B", "B", "Ru", "Ru", "Ru", "Ru", "B", "B", "B", "N", "N", "N", "Ga", "Ga", "Ga", "N", "N", "N", "Ga", "Ga", "Ga", "N", "N", "N", "Ga", "Ga", "Ga", "N", "N", "N", "Ga", "Ga", "Ga", "N", "N", "N", "Ga", "Ga", "Ga", "N", "N", "N", "Ga", "Ga", "Ga", "N", "N", "N", "Ga", "Ga", "Ga", "Ga", "N", "N", "N", "Ga", "Ga", "B", "N", "N", "N", "B", "B", "B", "B", "Ru", "Ru", "Ru", "Ru", "B", "B", "B", "B", "B", "B", "B", "B", "Ru", "Ru", "Ru", "Ru", "B", "B", "B", "B"], "cartesian_positions_angstrom": [[-0.706, 4.068, -15.386], [-1.609, 0.11, -15.39], [-3.159, 2.655, -15.383], [-4.063, -1.305, -15.381], [-1.227, 2.135, -14.569], [-3.539, 0.628, -14.563], [-1.198, 4.83, -13.413], [-3.578, 3.454, -13.402], [-2.885, -0.504, -12.168], [-1.88, 3.274, -12.168], [-0.007, -0.003, -11.956], [-3.155, -0.019, -10.761], [-1.594, 2.799, -10.761], [0.004, 0.003, -10.507], [-3.131, 1.822, -10.097], [-4.77, -0.861, -10.097], [-1.592, -0.92, -9.97], [-3.172, 1.828, -8.127], [-0.004, 1.862, -8.126], [-1.607, 4.595, -8.05], [-4.769, 2.769, -7.484], [-1.595, 2.748, -7.442], [-3.2, 0.006, -7.442], [-3.193, 0.002, -5.5], [0.005, 0.003, -5.525], [-1.594, 2.757, -5.5], [0.0, 1.837, -4.862], [-1.59, -0.918, -4.87], [-3.192, 1.843, -4.861], [0.0, 1.841, -2.917], [-1.594, -0.92, -2.917], [-3.188, 1.841, -2.917], [-3.188, 0.0, -2.277], [0.0, 0.0, -2.277], [-1.594, 2.761, -2.277], [-3.188, 0.0, -0.32], [0.0, 0.0, -0.32], [-1.594, 2.761, -0.32], [0.0, 1.841, 0.32], [-1.594, -0.92, 0.32], [-3.188, 1.841, 0.32], [0.0, 1.841, 2.277], [-1.594, -0.92, 2.277], [-3.188, 1.841, 2.277], [-3.188, 0.0, 2.917], [0.0, 0.0, 2.917], [-1.594, 2.761, 2.917], [-3.249, 0.034, 4.816], [0.028, -0.02, 4.889], [-1.571, 2.745, 4.898], [0.016, 1.8, 5.536], [-1.62, -0.9, 5.531], [-3.147, 1.839, 5.551], [-2.687, -0.324, 7.585], [-4.517, -1.122, 7.579], [-2.896, 1.682, 7.654], [-1.28, -1.143, 8.704], [-1.237, 2.424, 8.487], [-4.408, 2.612, 8.383], [-1.424, -0.929, 10.105], [-1.163, 2.161, 10.43], [-0.284, -0.203, 10.696], [-2.597, -1.366, 10.839], [-0.939, 1.025, 11.296], [-2.223, 2.776, 11.242], [-4.34, 1.847, 11.762], [-3.127, -0.473, 11.82], [-0.268, 2.635, 12.668], [-2.65, 1.331, 12.733], [-0.176, -0.097, 13.907], [-2.637, -1.418, 13.928], [-0.687, 3.477, 14.666], [0.212, 1.909, 14.665], [-3.038, 2.105, 14.741], [-2.118, 0.523, 14.736], [0.26, 4.632, 15.822], [-2.135, 3.265, 15.833], [-3.081, -0.631, 15.827], [-0.676, 0.738, 15.832], [-2.598, 1.306, 16.712], [-0.219, 2.697, 16.681], [-2.609, -1.451, 17.866], [-0.208, -0.07, 17.865], [-3.06, 2.101, 18.769], [-0.686, 3.512, 18.76], [-2.13, 0.487, 18.769], [0.243, 1.904, 18.76]]}}], "notes_on_the_results": {"notes": ["in cell 2 one or more of the contact's atoms have at least four N neighbours, as in their nitride, which the mixed layer's thickness can miss; the barrier is that of this reacted interface", "in cell 2 the two interfaces together hold much more N than the semiconductor's formula gives, as the search could add and remove atoms; a real contact with less N to draw on could have another barrier", "the search could add or remove atoms at the chemical potentials given, as if from a reservoir, and the interface energy includes what that gained; had the two crystals been their only source, with pure elements left over, the same cells would give 2.35 J/m², or less if those elements reacted in turn"]}, "run_times": ["structure search with the learned potential PET-MAD, 3 runs (87 to 163 atoms): 724 to 908 s each on 16 vCPUs (AMD EPYC).", "r²SCAN relaxation in our DFT code, 2 runs (87 to 163 atoms): 225 to 352 s each on 16 vCPUs (AMD EPYC, Intel Xeon).", "r²SCAN single point in our DFT code (163 atoms): 1,084 s on 16 vCPUs (AMD EPYC).", "r²SCAN single point in our DFT code (87 atoms): 216 s on 16 vCPUs (Intel Xeon)."]}